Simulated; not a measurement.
{"material": "amorphous Si₅₆Al₂₄B₂₀ oxynitride with 49% N", "nominal_atomic_percent": {"Al": 9.88, "B": 8.23, "N": 28.83, "O": 30.01, "Si": 23.05}, "how_its_cells_were_made": "The learned potential PET-MAD-S 1.6 cooled 6 melts of about 99 atoms (starting temperature 4200 to 4500 K) at 120 K/ps, with its pressure corrected to DFT's, to 45% of their starting temperature, and then to 300 K in a few ps. VASP, in r²SCAN+rVV10 without spin, then relaxed each glass's atoms and volume at 0 K. Springs kept the hot anions from pairing. So fast a quench leaves more disorder than a real glass has, and the composition may really crystallise or unmix.", "caution": "Some of these results are doubtful; see the notes after them.", "cell": "Number 5 of 6. One cell's values scatter about the glass's.", "atoms_in_the_cell": {"Al": 10, "B": 8, "N": 30, "O": 30, "Si": 24}, "structure": {"method": "A learned potential's quench, last relaxed in r²SCAN+rVV10 by our DFT code.", "cubic_cell_side_angstrom": 10.679, "positions_angstrom": {"Al": [[8.97, 5.12, 2.98], [1.57, 7.09, 10.49], [9.84, 3.27, 5.7], [6.26, 5.19, 9.01], [6.13, 8.25, 7.68], [3.14, 0.64, 8.22], [8.7, 7.95, 1.39], [1.82, 4.53, 6.86], [9.46, 0.56, 5.87], [1.92, 0.99, 10.36]], "B": [[7.98, 7.5, 9.55], [6.48, 5.6, 4.28], [9.97, 8.85, 6.7], [8.05, 7.9, 5.96], [4.81, 10.28, 3.3], [10.16, 8.93, 10.33], [6.58, 9.56, 1.7], [3.81, 7.01, 8.71]], "N": [[7.35, 4.71, 3.64], [6.88, 8.27, 1.26], [0.76, 6.51, 8.81], [8.17, 6.15, 1.58], [4.04, 7.0, 5.37], [9.39, 7.64, 6.09], [1.26, 6.3, 6.11], [10.26, 6.09, 3.85], [0.69, 8.93, 7.07], [0.83, 3.76, 8.22], [5.33, 2.13, 0.68], [3.07, 10.47, 6.54], [3.37, 6.74, 10.03], [6.74, 7.96, 5.92], [3.14, 4.25, 0.82], [2.58, 5.12, 3.73], [1.26, 6.22, 1.47], [9.9, 1.2, 1.94], [6.13, 5.3, 5.68], [6.12, 6.82, 3.55], [5.13, 6.6, 8.07], [4.99, 9.49, 4.49], [5.25, 10.12, 1.91], [9.58, 4.02, 1.62], [0.18, 1.62, 9.93], [9.14, 4.93, 6.19], [1.3, 3.28, 2.67], [4.13, 0.87, 3.31], [9.7, 2.01, 7.0], [7.34, 2.11, 2.59]], "O": [[8.52, 0.47, 4.41], [9.49, 10.08, 10.54], [7.51, 2.93, 5.5], [3.53, 4.76, 6.84], [7.03, 4.17, 7.89], [7.77, 10.2, 2.08], [0.94, 3.75, 5.51], [5.31, 5.95, 1.16], [7.22, 3.95, 0.26], [8.06, 1.55, 0.01], [0.77, 8.67, 10.45], [0.46, 0.24, 5.32], [3.28, 2.22, 9.27], [5.37, 9.75, 7.35], [2.97, 2.6, 4.97], [2.96, 7.69, 7.86], [5.32, 3.15, 4.03], [9.21, 7.79, 10.28], [5.12, 1.19, 5.77], [7.45, 6.27, 9.75], [9.7, 2.95, 3.98], [9.49, 4.81, 9.82], [1.39, 1.06, 7.68], [7.5, 8.4, 8.71], [9.09, 9.85, 6.85], [4.84, 4.37, 9.81], [1.76, 7.69, 3.75], [3.02, 1.49, 0.97], [10.18, 8.24, 2.24], [2.76, 10.38, 9.59]], "Si": [[0.51, 7.11, 2.8], [10.34, 2.8, 2.47], [1.41, 7.43, 7.5], [2.5, 6.57, 4.68], [4.69, 5.83, 6.49], [6.95, 3.11, 3.93], [1.41, 10.45, 6.5], [7.01, 2.44, 0.89], [7.46, 4.38, 6.36], [8.44, 0.79, 2.86], [1.95, 3.59, 4.21], [8.6, 4.82, 0.53], [4.64, 10.31, 6.03], [10.14, 6.16, 5.52], [2.02, 4.76, 2.04], [4.46, 0.97, 1.63], [4.38, 1.96, 4.55], [6.52, 6.74, 1.87], [0.05, 5.03, 8.9], [3.97, 2.93, 10.61], [4.13, 5.48, 0.18], [0.17, 2.1, 8.22], [5.43, 7.86, 4.71], [9.6, 1.0, 0.23]]}}, "density": {"method": "The volume that VASP's r²SCAN+rVV10 gave after the learned potential's quench.", "known_error": "It was 4% from the measured density (root mean square) in 45 oxide glasses and dense films.", "g_per_cm3": 2.63}, "thermal_conductivity": {"method": "Calculated by the harmonic theory of Allen and Feldman, in r²SCAN+rVV10 without spin, by our plane-wave PAW DFT code. That relaxed the cell's atoms again at its volume, to 0.003 eV/Å, and found its force constants by perturbation theory, at 500 eV and Γ. They were interpolated to 4×4×4 wavevectors, with the long-ranged forces of the Born charges. A mode's diffusivity sums its couplings to the others by the heat flux, and we gave that sum's delta function a Gaussian's standard deviation of 1.7 meV, which is four spacings of the lower half of the modes. The modes have Bose–Einstein statistics, and the structure is frozen at every temperature. Anharmonicity, the long free paths of sound waves, any electrons' heat and a film's interfaces are left out.", "known_error": "It usually reads low, and it failed its check on films. For about 55 bulk oxide glasses at room temperature, it gave a median 0.8 of the measured value, and 0.65 to 1.1 for eight in ten. About a quarter of those were measured as diffusivities, which we multiplied by our own heat capacities. For 19 oxide and nitride films the median was 0.8 too, but that range was 0.5 to 1.6, and it predicted the changes between one laboratory's films no better than assuming none. In–Zn and In–Ga–Zn oxides read 0.45 to 0.75, and no oxide of Hf or Zr could be checked. Other temperatures are nearly unchecked, and the cold values can be much lower still, as Si₃N₄'s was at 100 K.", "at_300_k_w_per_m_k": 1.05, "along_x_y_and_z_at_300_k_w_per_m_k": [1.18, 0.995, 0.975], "by_temperature_w_per_m_k": {"100 K": 0.414, "150 K": 0.644, "200 K": 0.819, "250 K": 0.95, "300 K": 1.05, "400 K": 1.18, "500 K": 1.26, "600 K": 1.31}}, "dielectric_response": {"method": "Perturbation theory in r²SCAN+rVV10 by our DFT code, on a shifted 2×2×2 mesh, with the ions' part from the harmonic modes at Γ. One soft mode can dominate that part in a cell.", "known_error": "These weren't themselves checked against measurements. In 356 oxide cells both constants were a median 2% above those of a method in VASP, whose static constant erred by about 25% against measured oxides. That one was 1.6 to 1.8 times too high for five of nine films with much La or Zr, and only 0.4 to 0.6 of the four highest measured constants, those of Nb₂O₅, SrTa₂O₆, LaLuO₃ and a bismuth borate.", "electronic_dielectric_constant": 3.07, "static_dielectric_constant": 7.24, "mean_born_charges_e": {"Al": 2.7, "B": 2.03, "N": -2.16, "O": -1.83, "Si": 3.2}}, "notes_on_the_results": {"caution": ["In this cell, as last relaxed in r²SCAN+rVV10 by our DFT code, boron has only two neighbours within 2 Å at 1 of 8 sites. The learned potential's fast quench often leaves such atoms, which a real glass needn't have. In r²SCAN+rVV10, cells with them typically have a harmonic mode at 1,800 to 2,100 cm⁻¹, which cells without them lack."]}, "run_times": ["r²SCAN+rVV10 relaxation, perturbation theory with a field and Allen–Feldman sums in our DFT code (102 atoms): 402 s on 16 vCPUs (AMD EPYC)."]}